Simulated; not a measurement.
{"formula": "Ho2O3", "space_group": "Ia-3", "property": "lattice thermal conductivity", "of": {"temperature_K": 600}, "method": {"name": "the phonons' Boltzmann equation with three-phonon, four-phonon and isotope scattering, and wave-like tunnelling between branches, on forces from r²SCAN", "program": "Our DFT code, phono3py 4.13 and FourPhonon 1.3, with our own scripts for the force constants", "known_error": "In our test of r²SCAN near 300 K on 44 crystals that are bonded in three dimensions, it lay typically 13% above single crystals' measured values and 50% above polycrystals', and one in ten was off by a factor of 2."}, "notes": ["The conductivity is a mean over directions, for the perfect lattice as it is at 0 K, whether or not that survives to this temperature.", "The force constants were fitted to the forces in 36 randomly displaced supercells, with Born charges found by perturbation theory in our DFT code with r²SCAN.", "The strongest bonds set the cubic forces' share, which says little of a loosely held atom.", "The carriers' medians are weighted by the heat that each mode carries, and that of the free path needn't be the product of the other two. These medians follow whichever modes still carry the heat, so more scattering can raise them.", "Branches are counted from the lowest at each wavevector.", "The phonons' mesh has 125 wavevectors, and a listed mode's share of the heat is that of all its equivalent wavevectors together. The modes nearest Γ also stand for the longer waves that the mesh misses, so their shares, and those of the lowest frequencies, depend on the mesh.", "Tunnelling between branches is in the conductivity, and is left out of the shares of the heat and of the medians.", "The 4f levels of Ho, which scatter phonons and hold heat in a real crystal, are left out.", "An element's sites are numbered in the order in which the structure lists them.", "Wavevectors q are in the reciprocal axes of the conventional cell.", "Our tests of these vibrations against measurement had no crystal with a partly filled 4f shell in the core.", "The remaining notes are on the crystal's structure and ground state.", "Ho is calculated as trivalent, with its 4f electrons held in the core, so their moment and levels are left out. Its PAW file is pslibrary's, regenerated with an added f projector that was set by agreement with VASP.", "The gap in r²SCAN is usually too narrow, but the 4f levels that are left out, above all Pr's and Tb's, can really lie inside a wide gap, and make the real one narrower still."], "caution": "The crystal's structure or ground state is in some doubt; see the notes after the results.", "values": {"conductivity_W_per_m_K": 6.5, "isotopically_pure_conductivity_W_per_m_K": 6.5, "conductivity_in_100_nm_grains_W_per_m_K": 4.1, "frequency_below_which_heat_is_carried_in_100_nm_grains_cm-1": {"50%": 59, "90%": 139}, "percent_of_heat_by_the_lowest_three_branches_in_100_nm_grains": 59, "lattice_thermal_diffusivity_mm2_per_s": 2.4, "isochoric_heat_capacity_MJ_per_m3_K": 2.68, "heat_carriers": {"median_free_path_nm": 69, "median_speed_km_per_s": 2.6, "median_lifetime_ps": 22, "percent_of_heat_capacity_that_carries_half_the_heat": 0.55}, "frequency_below_which_heat_is_carried_cm-1": {"50%": 47, "90%": 118}, "percent_of_heat_by_frequency_cm-1": {"0 to 40": 26, "40 to 60": 40, "60 to 80": 11, "80 to 100": 10, "100 to 120": 4, "120 to 140": 4, "140 to 160": 2, "over 160": 4}, "percent_of_heat_by_branch": {"1": 30, "2": 21, "3": 22, "4": 1, "5": 1, "6": 6, "7 to 120": 18}, "modes_that_carry_the_most_heat": [{"branch": 3, "at": "q = (1/5, 1/5, 0)", "equivalent_wavevectors": 12, "frequency_cm-1": 48, "speed_km_per_s": 5.2, "lifetime_ps": 25, "percent_of_heat": 14.7}, {"branch": 1, "at": "q = (1/5, 1/5, 0)", "equivalent_wavevectors": 12, "frequency_cm-1": 23, "speed_km_per_s": 2.5, "lifetime_ps": 100, "percent_of_heat": 14.0}, {"branch": 2, "at": "q = (1/5, 1/5, 0)", "equivalent_wavevectors": 12, "frequency_cm-1": 27, "speed_km_per_s": 3.0, "lifetime_ps": 41, "percent_of_heat": 8.2}, {"branch": 1, "at": "q = (2/5, 1/5, 1/5)", "equivalent_wavevectors": 24, "frequency_cm-1": 42, "speed_km_per_s": 2.6, "lifetime_ps": 28, "percent_of_heat": 6.3}, {"branch": 3, "at": "q = (2/5, 0, 0)", "equivalent_wavevectors": 6, "frequency_cm-1": 66, "speed_km_per_s": 5.0, "lifetime_ps": 22, "percent_of_heat": 5.0}, {"branch": 6, "at": "q = (2/5, 1/5, 1/5)", "equivalent_wavevectors": 24, "frequency_cm-1": 82, "speed_km_per_s": 4.0, "lifetime_ps": 9.1, "percent_of_heat": 4.8}, {"branch": 2, "at": "q = (2/5, 1/5, 1/5)", "equivalent_wavevectors": 24, "frequency_cm-1": 43, "speed_km_per_s": 2.5, "lifetime_ps": 22, "percent_of_heat": 4.7}, {"branch": 1, "at": "q = (2/5, 2/5, 0)", "equivalent_wavevectors": 12, "frequency_cm-1": 45, "speed_km_per_s": 2.3, "lifetime_ps": 29, "percent_of_heat": 2.3}], "heat_capacity_weighted_anharmonic_linewidth_percent_of_frequency": 2.9, "cubic_forces_at_classical_thermal_displacements_percent_of_harmonic": 20, "four_phonon_percent_of_heat_carrying_phonons_scattering": 5, "tunnelling_percent_of_conductivity": 14}, "structure": {"cell": {"a": 10.526}, "sites": [["Ho", "8a", 0, 0, 0], ["Ho", "24d", 0.2827, 0, 0.25], ["O", "48e", 0.0984, 0.1411, 0.6297]], "relaxed_in": "r²SCAN", "starting_structure": "a measured one from the Crystallography Open Database"}, "ground_state": {"method": "r²SCAN", "program": "our DFT code", "energy_above_hull_meV_per_atom": 0, "magnetic_order_without_4f_moments": "none"}, "notes_on_the_results": {"notes": ["The conductivity would be 4% higher without four-phonon scattering, and 1% higher in the relaxation-time approximation.", "Our own correction for the longest sound waves, which phono3py's mesh samples poorly, gives 17% of the conductivity.", "The grains' walls are taken to scatter every phonon. The conductivity in grains includes 0.92 W/(m K) of tunnelling, which was calculated again with the walls' scattering added to the modes' widths.", "Tunnelling isn't calculated again for the mean values without four-phonon scattering and with one isotope of each element, but is held at 0.92 W/(m K).", "By the fitted force constants, the lowest optical mode at Γ is 83 cm⁻¹, with 96% of its kinetic energy on Ho (70% on Ho1 and 26% on Ho2); and the lowest mode of the waves that double the cell, at N, is 55 cm⁻¹, moving the atoms mostly across the wavevector, with 90% of its kinetic energy on Ho (65% on Ho2 and 26% on Ho1). A mode can be low because its atoms are heavy, so these shares needn't show which atom is held most loosely.", "A separate calculation of its harmonic spectrum, by frozen waves, found no imaginary mode at its own wavevectors.", "The remaining notes are on the crystal's structure and ground state.", "Learned potentials relaxed some other structures of this formula and put them higher, and DFT didn't calculate them, so one may still be lower."]}, "run_times": {"this_property": ["Drawing of randomly displaced supercells: 3 s on 4 vCPUs (AMD EPYC).", "Our DFT code, r²SCAN single point, 40 runs: from 14 s (120 atoms, 2 k-points) to 71 s (200 atoms, 4 k-points) on 16 vCPUs, summing to 22 min.", "Our DFT code, r²SCAN DFPT permittivity and Born charges with their ground state (40 atoms, 3×3×3 k-mesh): 97 s on 16 vCPUs (AMD EPYC).", "phono3py and FourPhonon, phonon Boltzmann transport with three-phonon scattering and randomly sampled four-phonon processes, after a fit of force constants to given forces (40 atoms, 125 three-phonon q-points): 2.9 min on 16 vCPUs (Intel Xeon).", "Together these used 7.0 vCPU-hours."]}}